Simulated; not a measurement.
{"formula": "Ca10AlTi8TaSi10O50", "space_group": "P-1", "property": "relaxed structure and formation energy", "method": {"name": "r²SCAN", "program": "dft", "known_error": "On oxides and halides in our tests, it missed measured formation enthalpies by 0.07 eV per atom and volumes by 1% on average. Its competing phases and elements may have used any of our builds. Put on one zero, their energies agreed within 0.13 meV per atom in nine of ten, but about one magnetic run in fifty ended in another state."}, "notes": ["A learned potential took the relaxation's first steps, and DFT finished it. No distortion of lower symmetry was looked for, except any that an order of spins or orbitals brings, so the crystal may be unstable against one.", "The values with spin–orbit coupling rest on a further run, with no atom moved. All the others leave it out.", "The hull is built from a list of measured and predicted phases of these elements, in the same method. Most of those were relaxed by a learned potential and then loosely by DFT, which in a few left the potential's cell as it was.", "In our tests the cohesive energies of 22 transition metals missed by 0.4 eV per atom on average, and a compound carries its elements' errors in proportion.", "A label such as Ca1 counts that element's sites, in the structure's order.", "Our list of phases has no other structure of this formula, so none was compared.", "The relaxed crystal is itself among the listed phases, one from the Materials Project.", "In a wide-gap oxide of Ti, V, Nb, Ta, Mo or W, the gap in r²SCAN is typically 0 to 15% below the measured edge of absorption, by our tests."], "caution": "Some of these results are doubtful; see the notes after them.", "structure": {"cell": {"a": 6.573, "b": 7.039, "c": 21.96, "alpha": 86.77, "beta": 81.6, "gamma": 66.21}, "sites": [["Ca", "2i", 0.0638, 0.2309, 0.8685], ["Ca", "2i", 0.1376, 0.7539, 0.732], ["Ca", "2i", 0.2658, 0.25, 0.4681], ["Ca", "2i", 0.3325, 0.7454, 0.3318], ["Ca", "2i", 0.4754, 0.2307, 0.068], ["Al", "1a", 0, 0, 0], ["Ti", "2i", 0.2009, 0.0015, 0.6], ["Ti", "2i", 0.2006, 0.5015, 0.6002], ["Ti", "2i", 0.398, 0.4944, 0.1988], ["Ti", "2i", 0.398, 0.9939, 0.2006], ["Ta", "1c", 0, 0.5, 0], ["Si", "2i", 0.0672, 0.7547, 0.8727], ["Si", "2i", 0.1381, 0.2515, 0.7278], ["Si", "2i", 0.2636, 0.7497, 0.4724], ["Si", "2i", 0.3342, 0.2483, 0.3274], ["Si", "2i", 0.455, 0.7544, 0.072], ["O", "2i", 0.0131, 0.2442, 0.9725], ["O", "2i", 0.0546, 0.3834, 0.0857], ["O", "2i", 0.0571, 0.1193, 0.6849], ["O", "2i", 0.0698, 0.592, 0.2248], ["O", "2i", 0.0962, 0.0832, 0.1732], ["O", "2i", 0.1011, 0.9091, 0.4258], ["O", "2i", 0.1265, 0.4091, 0.3741], ["O", "2i", 0.1446, 0.883, 0.9171], ["O", "2i", 0.1412, 0.6173, 0.5151], ["O", "2i", 0.1876, 0.7512, 0.6282], ["O", "2i", 0.2153, 0.2507, 0.572], ["O", "2i", 0.2594, 0.3855, 0.6855], ["O", "2i", 0.2527, 0.1154, 0.2849], ["O", "2i", 0.2746, 0.5964, 0.8257], ["O", "2i", 0.294, 0.9146, 0.0265], ["O", "2i", 0.3017, 0.0877, 0.7735], ["O", "2i", 0.3327, 0.4049, 0.975], ["O", "2i", 0.3439, 0.8834, 0.5149], ["O", "2i", 0.3419, 0.6144, 0.1145], ["O", "2i", 0.3863, 0.7471, 0.2279], ["O", "2i", 0.4089, 0.2479, 0.1716], ["O", "2i", 0.4555, 0.3815, 0.2847], ["O", "2i", 0.4563, 0.1196, 0.8849], ["O", "2i", 0.4717, 0.5888, 0.4259], ["O", "2i", 0.4973, 0.0887, 0.3738]], "relaxed_in": "r²SCAN", "before_relaxation": {"source": "a calculated one from the Materials Project", "space_group": "P-1", "cell": {"a": 6.684, "b": 7.132, "c": 22.164, "alpha": 86.49, "beta": 81.42, "gamma": 65.82}, "sites": [["Ca", "2i", 0.0646, 0.2414, 0.8691], ["Ca", "2i", 0.1344, 0.7491, 0.7311], ["Ca", "2i", 0.2655, 0.2501, 0.4689], ["Ca", "2i", 0.3344, 0.7497, 0.3311], ["Ca", "2i", 0.4788, 0.2406, 0.0689], ["Al", "1a", 0, 0, 0], ["Ti", "2i", 0.2, 0, 0.6], ["Ti", "2i", 0.1999, 0.5, 0.6], ["Ti", "2i", 0.4001, 0.5001, 0.1997], ["Ti", "2i", 0.4002, 0.9996, 0.2002], ["Ta", "1c", 0, 0.5, 0], ["Si", "2i", 0.0653, 0.7541, 0.8719], ["Si", "2i", 0.1356, 0.2501, 0.7283], ["Si", "2i", 0.264, 0.7501, 0.4718], ["Si", "2i", 0.3362, 0.2501, 0.3281], ["Si", "2i", 0.4548, 0.7568, 0.0715], ["O", "2i", 0.0128, 0.2447, 0.973], ["O", "2i", 0.0533, 0.3857, 0.0861], ["O", "2i", 0.0601, 0.1141, 0.6858], ["O", "2i", 0.0743, 0.5947, 0.2247], ["O", "2i", 0.0993, 0.0928, 0.175], ["O", "2i", 0.1008, 0.9059, 0.4248], ["O", "2i", 0.1257, 0.406, 0.3751], ["O", "2i", 0.1377, 0.8866, 0.9157], ["O", "2i", 0.1458, 0.6144, 0.5142], ["O", "2i", 0.1862, 0.7499, 0.6275], ["O", "2i", 0.2137, 0.25, 0.5725], ["O", "2i", 0.254, 0.3857, 0.6859], ["O", "2i", 0.2603, 0.114, 0.2858], ["O", "2i", 0.2735, 0.5957, 0.8251], ["O", "2i", 0.2955, 0.9078, 0.0243], ["O", "2i", 0.2992, 0.0935, 0.7751], ["O", "2i", 0.33, 0.4036, 0.9747], ["O", "2i", 0.3398, 0.8859, 0.5142], ["O", "2i", 0.3464, 0.6139, 0.1142], ["O", "2i", 0.3864, 0.7498, 0.2275], ["O", "2i", 0.4142, 0.2494, 0.1725], ["O", "2i", 0.4543, 0.3855, 0.2857], ["O", "2i", 0.4604, 0.1145, 0.8858], ["O", "2i", 0.4743, 0.5941, 0.4249], ["O", "2i", 0.4992, 0.0941, 0.3752]]}}, "values": {"formation_energy_eV_per_atom": -3.313, "energy_above_hull_meV_per_atom": 1, "cohesive_energy_eV_per_atom": 6.55, "band_gap_eV": 3.33, "density_g_per_cm3": 3.74, "volume_Å3_per_atom": 11.5, "magnetic_order": "none", "formation_energy_with_spin_orbit_eV_per_atom": -3.313, "band_gap_with_spin_orbit_eV": 3.33, "dimensions_of_bonding": 3, "is_polar": false, "nearest_neighbours_Å": {"Si–O": 1.62, "Al–O": 1.82, "Ti–O": 1.83, "Ta–O": 1.9, "Ca–O": 2.25}, "neighbours": {"Ca1": "8 O at 2.26 to 3.04 Å [2 more O at 3.41 to 3.46 Å]", "Ca2 and Ca5": "8 O (7 at 2.25 to 2.69 and 1 at 3.14 to 3.18 Å) and 1 Si at 3.04 to 3.06 Å [1 more O at 3.27 to 3.32 Å]", "Ca3 and Ca4": "9 O (7 at 2.26 to 2.62 and 2 at 3.20 to 3.24 Å) and 1 Si at 3.05 to 3.06 Å [2 more O at 3.55 to 3.59 Å]", "Al": "6 O (2 at 1.82, 2 at 1.95 and 2 at 1.98 Å) [AlO₆ octahedron]", "Ti1, Ti2, Ti3 and Ti4": "6 O at 1.83 to 2.03 Å [TiO₆ octahedron, uneven bonds, angles 86 to 93°]", "Ta": "6 O (2 at 1.90, 2 at 2.01 and 2 at 2.03 Å) [TaO₆ octahedron]", "Si1, Si2, Si3, Si4 and Si5": "4 O at 1.62 to 1.65 Å [SiO₄ tetrahedron, angles 104 to 114°]", "O1": "1 Al at 1.82 Å, 1 Ta at 1.90 Å (Al–O–Ta 142°) and 1 Ca at 2.26 Å", "O2": "1 Si at 1.65 Å, 1 Ta at 2.03 Å (Si–O–Ta 127°) and 2 Ca at 2.51 and 2.71 Å", "O3, O9, O12, O13, O18, O19, O22 and O23": "1 Si at 1.64 Å, 1 Ti at 2.01 to 2.03 Å (Si–O–Ti 126 to 129°) and 2 Ca at 2.42 to 2.69 Å", "O4 and O14": "1 Si at 1.63 Å, 1 Ti at 1.98 Å (Si–O–Ti 141 to 143°) and 1 Ca at 2.40 to 2.42 Å", "O5, O6, O7, O16, O24 and O25": "1 Si at 1.63 to 1.64 Å, 1 Ti at 1.98 to 2.00 Å (Si–O–Ti 140 to 142°) and 2 Ca (1 at 2.41 to 2.43 and 1 at 3.04 to 3.24 Å)", "O8": "1 Si at 1.62 Å, 1 Al at 1.98 Å (Si–O–Al 128°) and 2 Ca at 2.36 and 2.50 Å", "O10, O11, O20 and O21": "2 Ti at 1.83 to 1.89 Å (142° apart) and 1 Ca at 2.25 to 2.26 Å", "O15": "1 Si at 1.62 Å, 1 Al at 1.95 Å (Si–O–Al 142°) and 2 Ca at 2.39 and 3.14 Å", "O17": "1 Si at 1.65 Å, 1 Ta at 2.01 Å (Si–O–Ta 143°) and 1 Ca at 2.43 Å"}, "shortest_distances_of_other_pairs_Å": {"Al–Si": 3.25, "Ti–Si": 3.27, "Ca–Al": 3.29, "Ta–Si": 3.31, "Ca–Ti": 3.35, "Ca–Ta": 3.42, "Ti–Ti": 3.52, "Al–Ta": 3.52, "Ca–Ca": 3.8, "Si–Si": 3.86}, "lowest_mixture_of_other_formulas": [{"formula": "CaTiSiO5", "space_group": "P2_1/c", "share_of_atoms": 0.8, "formation_energy_eV_per_atom": -3.323, "structure_is_from": "the Materials Project"}, {"formula": "Ca3Al2Si3O12", "space_group": "Ia-3d", "share_of_atoms": 0.125, "formation_energy_eV_per_atom": -3.313, "structure_is_from": "the Materials Project"}, {"formula": "CaTa2O6", "space_group": "Pnma", "share_of_atoms": 0.056, "formation_energy_eV_per_atom": -3.29, "structure_is_from": "the Materials Project"}, {"formula": "SiO2", "space_group": "P3_221", "share_of_atoms": 0.019, "formation_energy_eV_per_atom": -3.021, "structure_is_from": "the Materials Project"}], "energy_above_that_mixture_meV_per_atom": 1}, "notes_on_the_results": {"notes": ["Through its 8 to 9 O, each Ca shares edges with 3 to 4 Ca, 0 to 1 Al, 2 to 4 Ti, 0 to 1 Ta and 2 to 3 Si, and corners with 0 to 1 Al, 0 to 2 Ti and 2 to 3 Si. Through its 6 O, Al shares edges with 4 Ca, and corners with 2 Ca, 2 Ta and 4 Si. Through their 6 O, Ti1, Ti2 and Ti4 each share edges with 4 Ca, and corners with 2 Ca, 2 Ti (Ti–O–Ti 142°) and 4 Si. Through its 6 O, Ti3 shares edges with 4 Ca, and corners with 2 Ti (Ti–O–Ti 142°) and 4 Si. Through its 6 O, Ta shares edges with 4 Ca, and corners with 2 Al and 4 Si. Through their 4 O, Si1 and Si5 each share edges with 2 Ca, and corners with 3 Ca, 1 Al, 2 Ti and 1 Ta. Through its 4 O, Si2 shares edges with 2 Ca, and corners with 3 Ca and 4 Ti. Through their 4 O, Si3 and Si4 each share edges with 3 Ca, and corners with 2 Ca and 4 Ti.", "The formation energy is relative to fcc Ca, fcc Al, ω-Ti (lower in r²SCAN than its usual form), bcc Ta, diamond Si and O₂ molecules.", "No moments survive from a start with parallel spins.", "Whether the band gap is direct is left open, since the calculated cell is nearly 5 copies of a smaller one, whose bands it folds together."]}, "run_times": {"relaxation_and_ground_state": ["The learned potential PET-MAD, first guess at the structure, which DFT may not use (80 atoms): 32 s on 4 vCPUs (AMD EPYC).", "r²SCAN single point, 2 runs (80 atoms): 21 s (9 k-points) and 2.4 min (12 k-points, spin-polarised) on 4 vCPUs.", "r²SCAN single point (80 atoms, 50 k-points): 47 s on 16 vCPUs (AMD EPYC).", "r²SCAN relaxation (80 atoms, 12 k-points, 6 steps): 31 s on 16 vCPUs (AMD EPYC).", "r²SCAN single point with band energies, 3 runs (80 atoms, 12 k-points): from 41 s (bands at 30 k-points) to 63 s (bands at 67 k-points) on 16 vCPUs, summing to 2.8 min.", "r²SCAN+SOC single point with band energies (80 atoms, 9 k-points, bands at 13 k-points): 88 s on 16 vCPUs (AMD EPYC).", "Together these used 1.7 vCPU-hours."]}}